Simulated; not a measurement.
{"formula": "TeO2", "space_group": "Pbca", "property": "point defect", "of": {"defect": "Nd on Te's site"}, "method": {"name": "HSE06 supercell at one k-point, with the atoms held where r²SCAN+rVV10 left them after a search in PBEsol, and corrected for its size, with the 4f electrons of Nd held in the core, as many as Nd³⁺ has", "program": "VASP 6.6.1, with our DFT code for the band gap and the permittivities, and pydefect 0.10.1 for the correction", "known_error": "This sort of defect wasn't checked systematically, but donors' levels deeper than 0.1 eV were 0.3 eV from measured ones on average, and anion vacancies' 0.5 eV; any level at which the 4f shell of Nd gains or loses an electron is missing, and so is any charge that needs one; it binds localised holes less deeply than our study in r²SCAN, by up to 2 eV in the widest gaps."}, "notes": ["Charges from +1 to −1 were calculated, in a supercell of 96 atoms whose images lie 11.2 Å apart. There, at one mean-value k-point, away from Γ, VASP relaxed seven defect structures with PBEsol, and then, with r²SCAN+rVV10, the best at each charge that the defect held. A relaxation stops, often at its first step in the second functional, once it is predicted to gain under 4 meV more in the first or 8 meV in the second, and that gain is counted. One that runs out of steps may have up to 50 meV left. The size correction (after Kumagai and Oba) uses a static permittivity of 8 to 23 by axis.", "The 4f electrons of Nd are held in the core, so any band edge, level or trapping that they would bring is left out.", "This Nd has no valence electron left to give once the defect's charge is −1, so at +1 the further holes are on the host's atoms, some of which may have formed a new bond. Only the nearest neighbours are listed, so longer bonds may be left out.", "The remaining notes are on the crystal's structure and ground state.", "A real form can lie above another if it is made at high pressure or temperature. DFT can also misrank two forms, as r²SCAN puts rutile above anatase, and hcp Co above bcc.", "The gap in r²SCAN+rVV10 is typically 20 to 30% too narrow, by our tests."], "caution": "Some of these results are doubtful; see the notes after them.", "values": {"host_band_gap_eV": 3.29, "stable_charges": [1, -1], "transition_levels": [{"charges": "+1/-1", "above_valence_band_eV": 0.99, "below_conduction_band_eV": 2.3}]}, "structure": {"cell": {"a": 5.359, "b": 5.61, "c": 12.159}, "sites": [["Te", "8c", 0.0205, 0.123, 0.1177], ["O", "8c", 0.139, 0.1697, 0.9715], ["O", "8c", 0.2137, 0.0808, 0.6666]], "relaxed_in": "r²SCAN+rVV10", "starting_structure": "a measured one from the Crystallography Open Database"}, "ground_state": {"method": "r²SCAN+rVV10", "program": "our DFT code", "energy_above_hull_meV_per_atom": 7, "magnetic_order": "none"}, "notes_on_the_results": {"notes": ["VASP then ran HSE06 on four of the defect's structures and on the perfect cell, with the atoms held. Those are the states that were stable in r²SCAN or might become so, and the hybrid hasn't tested any other charge. The valence-band top is the perfect cell's highest level, moved by r²SCAN's step from its k-point to the true top, and the gap of 3.3 eV is HSE06's by our DFT code. These values leave out spin–orbit coupling, which narrows the ground state's gap by 0.07 eV.", "As the Fermi level rises through the gap, the defect's charge goes from +1 to −1. (+1/−1) lies 0.99 eV above the valence-band top and 2.30 eV below the conduction-band bottom. It takes more than one electron at once (negative U), and there the charge 0 lies 0.18 eV higher.", "Counting from the valence-band top, the study from r²SCAN+rVV10's energies, in the same gap, has (+1/0) unsettled at 0.98 eV; (0/−1) at 0.99 eV. That study's energy at a charge of 0 isn't plain r²SCAN's, whose self-interaction tends to spread a carrier. The trapped hole's energy is taken from its orbital, as calculated in the same structure without that carrier.", "At a charge of −1, it has 7 O at 2.27 to 2.75 Å, where Te had 5 O at 1.91 to 2.59 Å, and lies 0.5 Å off the site. At a charge of +1, it has 6 O at 2.25 to 2.67 Å, where Te had 5 O at 1.91 to 2.59 Å (of which 1 O is now 3.02 Å away), and lies 0.6 Å off the site.", "At a charge of +1, HSE06 leaves a force of 0.9 eV/Å, net of any in the perfect cell, on an atom, so that state might gain up to some tenths of an eV by relaxing. With self-interaction taken out, the study in r²SCAN traps a hole 0.99 eV from the valence-band top, at a charge of 0. Methods can differ by half an eV or more on such a carrier, even on one structure.", "HSE06 often makes so wide a gap too narrow, by a few tenths of an eV or, in the widest, by over 2 eV, so levels may lie further from one edge or both than is given, and one just inside the true gap may be missed.", "The remaining notes are on the crystal's structure and ground state.", "The crystal lies 7 meV per atom above another structure of this formula, a measured one (COD 1530871) in space group P4_32_12, whose strongest bonds, judged by their lengths, form a three-dimensional network."]}, "run_times": {"this_property": ["Our DFT code, r²SCAN single point, 2 runs (24 atoms): 9 s (24 k-points) and 24 s (100 k-points) on 4 vCPUs (AMD EPYC).", "Our DFT code, r²SCAN single point with band energies (24 atoms, 24 k-points, bands at 70 k-points): 13 s on 16 vCPUs (AMD EPYC).", "Our DFT code, r²SCAN single point with band energies, 2 runs (24 atoms): 12 s (24 k-points, bands at 12 k-points) and 24 s (64 k-points, bands at 4 k-points) on 4 vCPUs (AMD EPYC).", "Our DFT code, HSE06 single point with band energies (24 atoms, 24 k-points, bands at 1 k-point): 91 s on 16 vCPUs (AMD EPYC).", "Our DFT code, r²SCAN DFPT Γ-point phonons, permittivity and Born charges with their ground state (24 atoms, 48 k-points, further k-points of its own for the field's response): 84 s on 16 vCPUs (AMD EPYC).", "pydefect, finite-size charge corrections, 16 runs: 2 to 5 s each on 4 vCPUs (AMD EPYC), summing to 47 s.", "Its runs, timed or not, include those on the perfect crystal, and the semilocal search for the defect's structures."]}}